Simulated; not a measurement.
{"formula": "Cs3MnO3", "space_group": "P-1", "property": "electronic permittivity and Born charges", "method": {"name": "HSE06 perturbation theory, with the ions held, on the structure from r²SCAN, in its magnetic order", "program": "dft", "known_error": "In our tests of HSE06 on 15 magnetic insulators, beside four in which it gave no value or didn't finish, the electronic permittivity was typically 6% from the measured one, and no crystal's mean error was much over 10%, except in two compounds of Eu, whose values were 20 and 51% too high."}, "notes": ["The indices and the reflectance, at normal incidence, hold well below the gap and above the vibrations, and the polarisability is by Clausius and Mossotti's relation. A single permittivity is a mean over directions, and the single index and the reflectance follow from the mean electronic permittivity. The principal indices are listed lowest first, and the birefringence is their spread.", "Tensors have x along a and y in the plane of a and b, and a Born tensor is that of the atom at its site's listed position, with a row for each direction of the field. An element's sites are numbered in the structure's order.", "The structure's stability wasn't tested in HSE06.", "The remaining notes are on the crystal's structure and ground state.", "r²SCAN can choose the wrong magnetic order, or give one to a crystal that really has none."], "caution": "The crystal's structure or ground state is in some doubt; see the notes after the results.", "structure": {"cell": {"a": 6.959, "b": 7.392, "c": 7.363, "alpha": 77.99, "beta": 63.38, "gamma": 89.33}, "sites": [["Cs", "2i", 0.0094, 0.1594, 0.1445], ["Cs", "2i", 0.4304, 0.9548, 0.292], ["Cs", "2i", 0.4618, 0.5337, 0.7487], ["Mn", "2i", 0.0061, 0.6469, 0.3401], ["O", "2i", 0.1391, 0.6004, 0.5259], ["O", "2i", 0.2208, 0.2299, 0.676], ["O", "2i", 0.2383, 0.7736, 0.097]], "relaxed_in": "r²SCAN", "starting_structure": "a calculated one from the Open Quantum Materials Database"}, "values": {"electronic_permittivity": 3.37, "refractive_index": 1.83, "principal_refractive_indices": [1.75, 1.86, 1.892], "birefringence": 0.142, "reflectance_below_the_gap": 0.087, "electronic_polarisability_Å3_per_formula_unit": 17.4, "electronic_permittivity_tensor": [[3.48, -0.04, 0.02], [-0.04, 3.26, -0.24], [0.02, -0.24, 3.36]], "born_charges_e": [{"site": "Cs1", "mean": 1.35, "tensor": [[1.09, 0, 0.24], [-0.02, 1.47, 0.04], [0.21, 0.04, 1.5]]}, {"site": "Cs2", "mean": 1.41, "tensor": [[1.62, 0.21, -0.02], [0.19, 1.4, -0.12], [-0.07, -0.19, 1.19]]}, {"site": "Cs3", "mean": 1.34, "tensor": [[1.46, -0.04, -0.2], [-0.05, 1.19, 0.16], [-0.14, 0.21, 1.36]]}, {"site": "Mn", "mean": 2.41, "tensor": [[2.8, -0.39, 0.09], [-0.4, 1.92, -1.38], [0.07, -1.35, 2.52]]}, {"site": "O1", "mean": -2.1, "tensor": [[-2.05, -0.2, -0.46], [-0.07, -2.19, 0.61], [-0.35, 0.64, -2.06]]}, {"site": "O2", "mean": -2.2, "tensor": [[-2.91, 0.7, -0.02], [0.68, -2.0, 0.18], [-0.16, 0.25, -1.69]]}, {"site": "O3", "mean": -2.21, "tensor": [[-2.02, -0.28, 0.38], [-0.34, -1.8, 0.53], [0.43, 0.41, -2.81]]}]}, "ground_state": {"method": "r²SCAN", "program": "dft", "energy_above_hull_meV_per_atom": 0, "magnetic_order": "antiferromagnetic"}, "notes_on_the_results": {"notes": ["The remaining notes are on the crystal's structure and ground state.", "Without a U, the gap in r²SCAN of a compound with moments on an open d shell can be several times too narrow."]}, "run_times": {"this_property": ["HSE06 single point (14 atoms, 18 k-points, spin-polarised): 5.5 min on 16 vCPUs (AMD EPYC).", "HSE06 DFPT permittivity and Born charges with their ground state (14 atoms, 18 k-points, spin-polarised): 27 min on 16 vCPUs (AMD EPYC).", "Together these used 8.7 vCPU-hours."]}}